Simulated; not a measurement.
{"formula": "AgF", "space_group": "P6_3/mmc", "property": "orbital make-up of the electronic states", "method": {"name": "r²SCAN, with Löwdin's projections of the states", "program": "our DFT code", "known_error": "In our tests on 61 crystals, our DFT code and VASP agreed within 0.05 eV on a centre and 1 point on a share nine times in ten, but another choice of orbitals often changes a share by 10 to 60% of itself, and typically moves a centre by 0.1 eV, or by 0.3 for an early metal's d and 0.7 for a metal's p."}, "notes": ["Our DFT code projects the states on free atoms' orbitals, made orthogonal by Löwdin's method, and our own script averages over energy, so counts and shares are approximate.", "A shell's centre is the mean energy of the middle 80% of its filled states, over all its element's atoms, and its marks are the means around their 10% and 90% points. Its count includes its share of the bonds, so a formally empty shell has one too.", "What a shell has below the lowest energy that is counted, as in the 2s bands of N, O and F, is left out, so its count can be short.", "Energies are from the valence-band top, and states are counted down to −12 eV. A shell may have gaps between its marks, so its centre is a mean and needn't be a level. Weight in a distant band can pull a mark far out, and the centre too.", "The shares of the highest filled and the lowest empty state are means over any states that are degenerate with them. Those within 0.3 eV can differ, since a flatter band nearby can outweigh that state.", "The remaining notes are on the crystal's structure and ground state.", "A crystal with this formula and space group has been made, but this one began from another, predicted structure, and needn't have the same arrangement of atoms.", "r²SCAN puts Cu's and Ag's filled d levels too high, so such a compound's gap is typically 1 to 2 eV too narrow, and can close."], "caution": "Some of these results are doubtful; see the notes after them.", "structure": {"cell": {"a": 4.117, "c": 4.861}, "sites": [["Ag", "2c", "1/3", "2/3", 0.25], ["F", "2d", "1/3", "2/3", 0.75]], "relaxed_in": "r²SCAN", "starting_structure": "a calculated one from the Alexandria database"}, "values": {"filled_shells": {"Ag 4d": {"electrons_per_atom": 9.9, "centre_eV": -1.29, "lower_mark_eV": -3.2, "upper_mark_eV": -0.6}, "F 2p": {"electrons_per_atom": 5.7, "centre_eV": -4.13, "lower_mark_eV": -4.9, "upper_mark_eV": -1.0}}, "shares_within_0.3_eV_of_the_valence_band_top_percent": {"Ag 4d": 72, "F 2p": 26, "the rest": 1}, "shares_within_0.3_eV_of_the_conduction_band_bottom_percent": {"F 2p": 4, "Ag 4d": 1, "the rest": 95}, "shares_of_the_highest_filled_state_percent": {"Ag 4d": 71, "F 2p": 29, "the rest": 1}, "shares_of_the_lowest_empty_state_percent": {"the rest": 100}}, "ground_state": {"method": "r²SCAN", "program": "our DFT code", "energy_above_hull_meV_per_atom": 98, "magnetic_order": "none"}, "notes_on_the_results": {"notes": ["The rest of the states lies in shells that aren't named, such as most elements' outer s, or in no orbital, as between the atoms. At the conduction-band bottom it is so large that the named shells are a poor description. Most metals' empty p shells aren't projected on, so their neighbours' counts and shares take in part of that weight.", "The remaining notes are on the crystal's structure and ground state.", "The crystal lies 98 meV per atom above another structure of this formula, one from our own calculations in space group P6_3/mmc too but with its atoms arranged differently.", "Another structure of this formula, a measured one (COD 9008598) in space group Fm-3m, lies 78 meV per atom below the crystal."]}, "run_times": {"this_property": ["Our DFT code, r²SCAN single point with density of states (4 atoms, 384 k-points, 3,072-point k-mesh for the density of states): 18 s on 4 vCPUs (Intel Xeon)."]}}